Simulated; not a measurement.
{"formula": "MgCr3O9", "space_group": "Cc", "property": "refractive index and optical absorption", "method": {"name": "r²SCAN+U by independent particles, moved to HSE06's gap, without excitons, local fields, phonons or spin–orbit coupling", "program": "dft", "known_error": "We have no test on magnets, and in our tests on 54 other crystals with direct gaps over 1.2 eV, it missed the refractive index measured below the gap by 3% on average."}, "notes": ["The onsets share the error of HSE06's gap. In our tests on 44 magnetic insulators of 3d metals, HSE06 missed the measured gap, mostly an edge of absorption, by 0.7 eV on average, and was usually too wide.", "Coordinates of k are in the reciprocal axes of the conventional cell.", "The remaining notes are on the crystal's structure and ground state.", "r²SCAN+U can choose the wrong magnetic order, or give one to a crystal that really has none."], "caution": "Some of these results are doubtful; see the notes after them.", "values": {"refractive_index_at_long_wavelengths": 2.11, "electronic_permittivity": 4.43, "refractive_index_at_589_nm": 2.39, "refractive_index_at_589_nm_by_polarisation": {"at 62° from c": 2.22, "along b": 2.42, "at 25° from a": 2.5}, "birefringence_at_long_wavelengths": 0.094, "birefringence_at_589_nm": 0.283, "abbe_number": null, "onset_of_direct_absorption_at_1_per_μm_eV": 2.26, "onset_above_band_gap_eV": 0.01, "onset_of_direct_absorption_at_10_per_μm_eV": 2.37, "direct_absorption_at_589_nm_per_μm": 0, "efficiency_of_an_ideal_solar_cell_0.5_μm_thick_by_direct_absorption_percent": 16.3}, "structure": {"cell": {"a": 14.083, "b": 6.936, "c": 10.163, "beta": 126.91}, "sites": [["Mg", "4a", 0, 0.2337, 0], ["Cr", "4a", 0.1297, 0.4167, 0.8209], ["Cr", "4a", 0.2606, 0.0494, 0.7687], ["Cr", "4a", 0.3686, 0.3981, 0.6799], ["O", "4a", 0.0296, 0.342, 0.8394], ["O", "4a", 0.0873, 0.4638, 0.1574], ["O", "4a", 0.1438, 0.0447, 0.1061], ["O", "4a", 0.2301, 0.4429, 0.4925], ["O", "4a", 0.2238, 0.2151, 0.8529], ["O", "4a", 0.3397, 0.1154, 0.4012], ["O", "4a", 0.3443, 0.1567, 0.7219], ["O", "4a", 0.3878, 0.4639, 0.3212], ["O", "4a", 0.4733, 0.3916, 0.659]], "relaxed_in": "r²SCAN+U (U = 1 eV on Cr)", "starting_structure": "a calculated one from the Alexandria database"}, "ground_state": {"method": "r²SCAN+U", "program": "dft", "energy_above_hull_meV_per_atom": 113, "magnetic_order": "antiferromagnetic"}, "notes_on_the_results": {"notes": ["Every transition is moved up by 1.36 eV, which makes the least direct gap 2.26 eV, as in HSE06. That is also its band gap.", "The transition across r²SCAN+U's least direct gap, at the zone-boundary point k = (0, 0, 0.5), is weak: its Kane energy 2|p|²/m is 0.01 eV, as a mean over polarisations. No transition at that point up to 3.0 eV higher has a mean Kane energy of 1 eV.", "The polarisations' onsets lie close together: their spread, from where one reaches 1 per μm to where all do, is 0.08 eV.", "Up to 9 eV, the mean ε₂, smoothed by 0.1 eV, has peaks of 4.0 at 2.8 eV, 4.9 at 4.7 eV, 4.5 at 5.7 eV and 3.9 at 7.8 eV.", "The mean index rises by 0.0608 from 656 to 486 nm, for an Abbe number of 22.8, which doesn't count, since the crystal absorbs at or near those wavelengths.", "Sunlight (AM1.5G) offers 9.6 mA/cm² above the band gap of 2.26 eV, of which a film 500 nm thick on a mirror, with no reflection at its front, absorbs 9.1. With only the radiative loss of a perfect absorber with that gap, a film's efficiency would be 16.3%. That is as uncertain as the absorption near the edge.", "The shift exceeds the gap that it corrects, so the strength of the absorption near the edge is uncertain. Where that absorption is strong, the index is uncertain too, even at long wavelengths. In a magnet one shift for all transitions is crude, and those within an ion's own shell, which colour many such crystals, are missing.", "The remaining notes are on the crystal's structure and ground state.", "In our tests on oxides of tetravalent or pentavalent Cr, so narrow a gap in r²SCAN with a U was typically a quarter of HSE06's. So it may be several times too narrow, though the only one that we could set against measurement was too wide."]}, "run_times": {"this_property": ["HSE06 single point with band energies (26 atoms, 18 k-points, bands at 4 k-points, spin-polarised): 1.7 min on 16 vCPUs (AMD EPYC).", "r²SCAN+U single point with independent-particle optics (26 atoms, 108 k-points, 219 bands, k·p interpolation between the k-points, spin-polarised): 3.5 min on 16 vCPUs (AMD EPYC).", "r²SCAN+U single point with independent-particle optics (26 atoms, 108 k-points, 1 k-point for the optics, 64 empty bands, spin-polarised): 3.1 min on 16 vCPUs (AMD EPYC).", "Together these used 2.2 vCPU-hours."]}}